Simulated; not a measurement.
{"formula": "Ca3Ir(CN)3", "space_group": "P6_3/m", "property": "band gap under pressure", "method": {"name": "r²SCAN, from cells of slightly less and more volume with the shape and atoms relaxed, at 0 K", "program": "dft", "known_error": "In our tests of r²SCAN on nine mostly stiff crystals without moments, the gap's dE/d ln V was on average 1.0 eV from the measured one and its dE/dP 7 meV per GPa, though a soft crystal's error per GPa can be many times that."}, "notes": ["The slopes leave out spin–orbit coupling, which can change them."], "caution": "Some of these results are doubtful; see the notes after them.", "structure": {"cell": {"a": 8.564, "c": 5.067}, "sites": [["Ca", "6h", 0.3566, 0.0626, 0.25], ["Ir", "2c", "1/3", "2/3", 0.25], ["C", "6h", 0.1353, 0.7044, 0.25], ["N", "6h", 0.0185, 0.748, 0.25]], "relaxed_in": "r²SCAN", "starting_structure": "a guess, made by putting other elements into a known structure and scaling its cell"}, "values": {"gap_slope_with_pressure_meV_per_GPa": -8.5, "gap_slope_with_log_volume_eV": 0.62, "least_direct_gap_slope_with_log_volume_eV": 0.16, "hydrostatic_bulk_modulus_GPa": 73.0}, "ground_state": {"method": "r²SCAN", "program": "dft", "energy_above_hull_meV_per_atom": 13, "band_gap_eV": 0.95, "band_gap_with_spin_orbit_eV": 0.95, "magnetic_order": "none"}, "notes_on_the_results": {"notes": ["With 2% less and more volume (steps of 0.02 in ln V), and the shape and atoms relaxed, the pressure changes by +1.52 and −1.40 GPa, which is a bulk modulus of 73.0 GPa. Each 1% of volume changes a by 0.32% and c by 0.37%.", "The r²SCAN gap changes by −10 meV when squeezed and by +15 meV when stretched, so dE/d ln V is 0.62 eV and dE/dP is −8.5 meV per GPa.", "The least direct gap changes by −3 meV when squeezed and by +4 meV when stretched, so its dE/d ln V is 0.16 eV and its dE/dP is −2.2 meV per GPa.", "A slope of under 1 eV in the volume is within the method's error, so even its sign is unsure.", "The remaining notes are on the crystal's structure and ground state.", "At its size, the gap in r²SCAN is typically 20 to 40% too narrow, by our tests, and can be under half the real one."]}, "run_times": {"this_property": ["r²SCAN relaxation in a fixed cell, 5 runs (20 atoms, 200 k-points): from 9 s (1 step) to 21 s (6 steps) on 16 vCPUs (AMD EPYC), summing to 79 s.", "r²SCAN single point with band energies, 3 runs (20 atoms, 96 k-points, bands at 30 k-points): 8 to 10 s each on 16 vCPUs, summing to 26 s.", "Together these used 28 vCPU-minutes."]}}